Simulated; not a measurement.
{"formula": "KAsOF4", "space_group": "P2_1/c", "property": "band gap", "method": {"name": "HSE06, without phonons or spin–orbit coupling, but for the values that name the coupling", "program": "dft"}, "notes": ["Coordinates of k are in the reciprocal axes of the conventional cell."], "values": {"band_gap_eV": 6.4, "gap_type": "indirect", "valence_top_at": "zone-boundary point k = (0.5, 0, 0)", "conduction_bottom_at": "Γ", "least_direct_gap_eV": 6.51, "least_direct_gap_at": "Γ", "band_gap_with_spin_orbit_eV": 6.4}, "structure": {"cell": {"a": 5.148, "b": 5.732, "c": 14.287, "beta": 109.79}, "sites": [["K", "4e", 0.1566, 0.1315, 0.1504], ["As", "4e", 0.4808, 0.1207, 0.418], ["O", "4e", 0.3111, 0.1112, 0.5088], ["F", "4e", 0.2455, 0.5789, 0.8367], ["F", "4e", 0.2845, 0.6585, 0.52], ["F", "4e", 0.2681, 0.157, 0.8481], ["F", "4e", 0.3426, 0.6116, 0.1684]], "relaxed_in": "r²SCAN", "starting_structure": "a measured one from the Crystallography Open Database"}, "ground_state": {"method": "r²SCAN", "program": "dft", "energy_above_hull_meV_per_atom": 0, "band_gap_eV": 5.0, "magnetic_order": "none"}, "notes_on_the_results": {"notes": ["Spin–orbit coupling doesn't change the gap in r²SCAN on this structure, and so is taken not to change HSE06's."], "on_the_method": {"known_error": "In our tests on 19 crystals other than halides to which it gave over 6 eV, HSE06 missed the measured gap, mostly an edge of absorption, by 0.65 eV on average, and was usually too narrow."}}, "run_times": {"this_property": ["HSE06 single point with band energies (28 atoms, 18 k-points, bands at 6 k-points): 25 s on 16 vCPUs (AMD EPYC).", "r²SCAN+SOC single point with band energies (28 atoms, 24 k-points, with a search for the band edges over many further k-points): 26 s on 16 vCPUs (AMD EPYC).", "Together these used 14 vCPU-minutes.", "Of these, the runs added for a study of the band edges with spin–orbit coupling (methods run: r²SCAN+SOC) used 6.9 vCPU-minutes.", "A calculation may also rest on runs that weren't added for it."]}}